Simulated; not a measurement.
{"material": "Ta(110) on TiSi₂(010) (C54 structure)", "family": "metal films on ceramics with which they would react", "design": {"metal": "Ta(110)", "substrate": "TiSi2(010)"}, "interface": "Ta(110) on TiSi₂(010) (C54 structure)", "metal_structure": "bcc", "model": "A clean film on a clean face, at 0 K. It is strained to a common cell with at least six of its atoms to a layer, and never to a smaller one or a multiple of that, even where the two lattices match, so it usually meets the face at many different sites. The work of adhesion is the work to part them, or twice the metal's surface energy if that is less. The contact angle follows from it by the Young–Dupré equation.", "method": "r²SCAN+rVV10 with PAW at 450 eV, in the DFT code. The learned potential PET-MAD searched for the face's reconstruction and the film's placing, and DFT relaxed the lowest that it found, with the ceramic's lower half held and the film's outer layers rigid. There is no dipole correction. Each material's crystal and surface energy, and an insulator's band edges, were calculated once beforehand, and aren't among this design's timed runs.", "check_against_measurements": {"summary": "This method failed its check. On 45 pairs that would react, changes in the work of adhesion were 1.3 J/m² from those of liquid drops, mostly read at second hand, where 0.45 was allowed and predicting none gives 0.94. Under half of the large changes had the right sign. The drops' works were divided by 0.78, for temperature. A real drop lies on the products of its reaction, while this film lies on the unreacted crystal. The angle was not scored, and the height and any barrier are unchecked.", "properties": {}}, "work_of_adhesion_J_per_m2": 4.48, "work_to_part_J_per_m2": 4.48, "work_to_part_before_sides_relax_J_per_m2": 4.95, "work_to_part_by_PET_MAD_J_per_m2": 4.11, "given_back_as_sides_relax_J_per_m2": {"film": 0.18, "ceramic": 0.29}, "contact_angle_degrees": 56, "metal_surface_energy_J_per_m2": 2.86, "ceramic_surface_energy_mean_of_both_faces_J_per_m2": 2.17, "first_layer_above_highest_ceramic_atom_angstrom": 1.82, "first_layer_to_nearest_ceramic_atom": {"Ta–Si": {"least_angstrom": 2.52, "mean_angstrom": 2.64, "film_atoms": 13, "film_atoms_near_the_least": 13, "near_means_within_angstrom": 0.35}, "Ta–Ti": {"least_angstrom": 2.8, "mean_angstrom": 2.94, "film_atoms": 13, "film_atoms_near_the_least": 12, "near_means_within_angstrom": 0.35}}, "in_the_top_angstrom_of_a_cell_of_the_bare_face": "1 Si and 1 Ti", "area_angstrom2": 101.5, "film_principal_strains": [0.0237, -0.0063], "angle_as_laid_between_film_shortest_in_plane_bond_and_face_shortest_repeat_degrees": 34.5, "k_mesh": [5, 1, 1], "crystals": ["TiSi₂ is indexed in Fddd, with a = 4.771 Å, b = 8.210 Å, c = 8.514 Å, as DFT relaxed it. It started from the Crystallography Open Database's entry 1532210, which PET-MAD relaxed first."], "structure_relaxed_by_PET_MAD": {"cell_angstrom": [[4.771, 0.0, 0.0], [-2.385, 21.285, 0.0], [0.0, 0.0, 27.096]], "elements": ["Si", "Si", "Si", "Si", "Si", "Ti", "Ti", "Ti", "Ti", "Ti", "Si", "Si", "Si", "Si", "Si", "Si", "Si", "Si", "Si", "Si", "Ti", "Ti", "Ti", "Ti", "Ti", "Si", "Si", "Si", "Si", "Si", "Si", "Si", "Si", "Si", "Si", "Ti", "Ti", "Ti", "Ti", "Ti", "Si", "Si", "Si", "Si", "Si", "Si", "Si", "Si", "Si", "Si", "Ti", "Ti", "Ti", "Ti", "Ti", "Si", "Si", "Si", "Si", "Si", "Ta", "Ta", "Ta", "Ta", "Ta", "Ta", "Ta", "Ta", "Ta", "Ta", "Ta", "Ta", "Ta", "Ta", "Ta", "Ta", "Ta", "Ta", "Ta", "Ta", "Ta", "Ta", "Ta", "Ta", "Ta", "Ta", "Ta", "Ta", "Ta", "Ta", "Ta", "Ta", "Ta", "Ta", "Ta", "Ta", "Ta", "Ta", "Ta", "Ta", "Ta", "Ta", "Ta", "Ta", "Ta", "Ta", "Ta", "Ta", "Ta", "Ta", "Ta", "Ta"], "positions_angstrom": [[0.202, 21.063, 5.5], [0.202, 4.036, 5.5], [2.588, 8.292, 5.5], [0.202, 12.55, 5.5], [2.588, 16.806, 5.5], [3.541, 2.076, 6.058], [1.155, 6.332, 6.058], [3.541, 10.589, 6.058], [1.155, 14.846, 6.058], [-1.23, 19.103, 6.058], [0.06, 0.004, 6.697], [2.445, 4.261, 6.697], [0.06, 8.518, 6.697], [2.445, 12.775, 6.697], [0.06, 17.032, 6.697], [1.152, 2.168, 7.199], [3.538, 6.425, 7.199], [1.152, 10.682, 7.199], [-1.233, 14.939, 7.199], [1.152, 19.196, 7.199], [2.358, 0.022, 8.166], [-0.028, 4.279, 8.166], [2.358, 8.536, 8.166], [-0.028, 12.792, 8.166], [2.358, 17.049, 8.166], [3.578, 2.128, 8.786], [1.193, 6.386, 8.786], [-1.193, 10.642, 8.786], [1.193, 14.899, 8.786], [-1.193, 19.156, 8.786], [4.759, -0.002, 9.383], [2.367, 4.264, 9.369], [-0.023, 8.53, 9.384], [2.372, 12.771, 9.408], [-0.019, 17.043, 9.408], [1.155, 2.163, 10.108], [3.579, 6.377, 10.108], [1.208, 10.639, 10.11], [-1.211, 14.913, 10.047], [1.143, 19.186, 10.109], [2.355, 0.104, 10.788], [-0.018, 4.27, 10.922], [2.385, 8.441, 10.789], [-0.008, 12.783, 10.663], [2.37, 17.053, 10.664], [3.582, 2.124, 11.581], [1.155, 6.42, 11.58], [-2.178, 10.107, 12.482], [0.075, 14.466, 12.337], [-2.589, 18.502, 12.495], [2.24, 21.146, 12.132], [2.369, 4.269, 12.199], [0.11, 8.678, 12.133], [2.526, 12.772, 12.124], [-0.169, 17.057, 12.123], [1.202, 1.988, 12.731], [3.536, 6.548, 12.73], [0.166, 11.325, 12.494], [-2.502, 15.367, 12.334], [-0.249, 19.721, 12.483], [0.984, 9.967, 14.638], [3.376, 11.589, 14.618], [1.056, 13.227, 14.479], [3.556, 14.911, 14.568], [1.289, 16.595, 14.48], [3.74, 18.233, 14.619], [1.361, 19.854, 14.64], [3.73, 21.452, 14.556], [1.24, 23.18, 14.355], [3.574, 24.799, 14.742], [1.153, 26.309, 14.744], [3.493, 27.927, 14.356], [3.386, 8.371, 14.553], [1.111, 8.314, 16.878], [3.494, 9.982, 16.918], [1.12, 11.642, 16.908], [3.519, 13.274, 16.896], [1.172, 14.91, 16.863], [3.594, 16.545, 16.898], [1.224, 18.178, 16.908], [3.619, 19.838, 16.919], [1.232, 21.505, 16.876], [3.587, 23.08, 16.914], [1.18, 24.68, 16.932], [3.548, 26.425, 16.932], [1.138, 28.026, 16.914], [1.171, 9.998, 19.266], [3.556, 11.635, 19.266], [1.171, 13.272, 19.266], [3.556, 14.91, 19.266], [1.171, 16.547, 19.266], [3.556, 18.184, 19.266], [1.171, 19.822, 19.266], [3.556, 21.459, 19.266], [1.171, 23.096, 19.266], [3.556, 24.733, 19.266], [1.171, 26.371, 19.266], [3.556, 28.008, 19.266], [3.556, 8.36, 19.266], [1.171, 8.36, 21.596], [3.556, 9.998, 21.596], [1.171, 11.635, 21.596], [3.556, 13.272, 21.596], [1.171, 14.91, 21.596], [3.556, 16.547, 21.596], [1.171, 18.184, 21.596], [3.556, 19.822, 21.596], [1.171, 21.459, 21.596], [3.556, 23.096, 21.596], [1.171, 24.733, 21.596], [3.556, 26.371, 21.596], [1.171, 28.008, 21.596]]}, "structure_relaxed_by_DFT": {"cell_angstrom": [[4.771, 0.0, 0.0], [-2.385, 21.285, 0.0], [0.0, 0.0, 27.096]], "elements": ["Si", "Si", "Si", "Si", "Si", "Ti", "Ti", "Ti", "Ti", "Ti", "Si", "Si", "Si", "Si", "Si", "Si", "Si", "Si", "Si", "Si", "Ti", "Ti", "Ti", "Ti", "Ti", "Si", "Si", "Si", "Si", "Si", "Si", "Si", "Si", "Si", "Si", "Ti", "Ti", "Ti", "Ti", "Ti", "Si", "Si", "Si", "Si", "Si", "Si", "Si", "Si", "Si", "Si", "Ti", "Ti", "Ti", "Ti", "Ti", "Si", "Si", "Si", "Si", "Si", "Ta", "Ta", "Ta", "Ta", "Ta", "Ta", "Ta", "Ta", "Ta", "Ta", "Ta", "Ta", "Ta", "Ta", "Ta", "Ta", "Ta", "Ta", "Ta", "Ta", "Ta", "Ta", "Ta", "Ta", "Ta", "Ta", "Ta", "Ta", "Ta", "Ta", "Ta", "Ta", "Ta", "Ta", "Ta", "Ta", "Ta", "Ta", "Ta", "Ta", "Ta", "Ta", "Ta", "Ta", "Ta", "Ta", "Ta", "Ta", "Ta", "Ta", "Ta", "Ta"], "positions_angstrom": [[0.202, 21.063, 5.5], [0.202, 4.036, 5.5], [2.588, 8.292, 5.5], [0.202, 12.55, 5.5], [2.588, 16.806, 5.5], [3.541, 2.076, 6.058], [1.155, 6.332, 6.058], [3.541, 10.589, 6.058], [1.155, 14.846, 6.058], [-1.23, 19.103, 6.058], [0.06, 0.004, 6.697], [2.445, 4.261, 6.697], [0.06, 8.518, 6.697], [2.445, 12.775, 6.697], [0.06, 17.032, 6.697], [1.152, 2.168, 7.199], [3.538, 6.425, 7.199], [1.152, 10.682, 7.199], [-1.233, 14.939, 7.199], [1.152, 19.196, 7.199], [2.358, 0.022, 8.166], [-0.028, 4.279, 8.166], [2.358, 8.536, 8.166], [-0.028, 12.792, 8.166], [2.358, 17.049, 8.166], [3.578, 2.128, 8.786], [1.193, 6.386, 8.786], [-1.193, 10.642, 8.786], [1.193, 14.899, 8.786], [-1.193, 19.156, 8.786], [4.761, -0.017, 9.411], [2.374, 4.263, 9.385], [-0.014, 8.544, 9.412], [2.381, 12.775, 9.439], [-0.017, 17.039, 9.442], [1.154, 2.158, 10.084], [3.588, 6.377, 10.084], [1.219, 10.643, 10.126], [-1.208, 14.914, 10.05], [1.136, 19.186, 10.128], [2.35, 0.1, 10.77], [-0.01, 4.269, 10.895], [2.398, 8.441, 10.773], [0.0, 12.791, 10.661], [2.378, 17.048, 10.658], [3.591, 2.134, 11.548], [1.15, 6.403, 11.544], [-2.188, 10.092, 12.471], [0.074, 14.483, 12.335], [-2.526, 18.51, 12.48], [2.245, 21.172, 12.157], [2.375, 4.271, 12.209], [0.116, 8.655, 12.156], [2.525, 12.755, 12.154], [-0.157, 17.08, 12.156], [1.239, 1.974, 12.731], [3.504, 6.57, 12.729], [0.121, 11.322, 12.479], [-2.476, 15.355, 12.33], [-0.224, 19.736, 12.473], [0.982, 9.993, 14.612], [3.375, 11.595, 14.611], [1.041, 13.237, 14.48], [3.562, 14.91, 14.563], [1.315, 16.582, 14.48], [3.753, 18.226, 14.615], [1.374, 19.827, 14.614], [3.79, 21.421, 14.542], [1.264, 23.161, 14.357], [3.57, 24.815, 14.714], [1.165, 26.299, 14.716], [3.479, 27.948, 14.356], [3.335, 8.405, 14.54], [1.108, 8.328, 16.844], [3.469, 10.0, 16.884], [1.102, 11.641, 16.871], [3.524, 13.278, 16.88], [1.175, 14.91, 16.839], [3.596, 16.539, 16.881], [1.247, 18.178, 16.872], [3.651, 19.822, 16.885], [1.242, 21.494, 16.845], [3.6, 23.09, 16.875], [1.185, 24.688, 16.889], [3.548, 26.418, 16.889], [1.135, 28.017, 16.876], [1.174, 9.998, 19.147], [3.559, 11.635, 19.147], [1.174, 13.273, 19.147], [3.559, 14.91, 19.147], [1.174, 16.547, 19.147], [3.559, 18.185, 19.147], [1.174, 19.822, 19.147], [3.559, 21.459, 19.147], [1.174, 23.096, 19.147], [3.559, 24.734, 19.147], [1.174, 26.371, 19.147], [3.559, 28.008, 19.147], [3.559, 8.361, 19.147], [1.174, 8.361, 21.478], [3.559, 9.998, 21.478], [1.174, 11.635, 21.478], [3.559, 13.273, 21.478], [1.174, 14.91, 21.478], [3.559, 16.547, 21.478], [1.174, 18.185, 21.478], [3.559, 19.822, 21.478], [1.174, 21.459, 21.478], [3.559, 23.096, 21.478], [1.174, 24.734, 21.478], [3.559, 26.371, 21.478], [1.174, 28.008, 21.478]]}, "notes_on_the_results": {"warnings": ["The ceramic itself would cleave for less than the work of adhesion, at 4.33 J/m².", "By PET-MAD's energies of known phases, these two would react, by 0.40 eV an atom. This is their contact before any new phase has grown."]}, "run_times": ["search of a film's placings with PET-MAD (112 atoms): 100 s on 16 vCPUs (Intel Xeon).", "r²SCAN+rVV10 relaxation of a slab, 6 runs (52 to 112 atoms): 40 to 564 s each on 16 vCPUs (AMD EPYC, Intel Xeon)."]}